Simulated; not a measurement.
{"formula": "In2AlAs3", "space_group": "I-4m2", "property": "point defect", "of": {"defect": "C on As's site", "site": ["As", "4f", 0, 0.5, 0.5742]}, "method": {"name": "r²SCAN+rVV10 supercell at one k-point, searched from several starting structures in PBEsol, corrected for its size, and set against HSE06's band edges", "program": "VASP 6.6.1, with our DFT code for the band edges and the permittivity, and pydefect 0.10.1 for the correction", "known_error": "Twenty-four acceptors' levels were 0.26 eV from measured ones on average, and mostly too deep; formation energies were 0.5 eV off for Schottky and Frenkel pairs, nearly all in halides, and a like calculation of neutral oxygen vacancies was 0.8 eV off."}, "notes": ["Charges from +1 to −1 were calculated, in a supercell of 54 atoms whose images lie 12.6 Å apart. There, at one mean-value k-point, away from Γ, VASP relaxed eleven defect structures with PBEsol, and then, with r²SCAN+rVV10, the best at each charge that the defect held. A relaxation stops, often at its first step in the second functional, once it is predicted to gain under 4 meV more in the first or 8 meV in the second, and that gain is counted. One that runs out of steps may have up to 50 meV left. The size correction (after Kumagai and Oba) uses a static permittivity of 12.9 to 13.2 by axis. Of two sites it is on the one that is lowest at a charge of −1, by 0.46 eV in PBEsol. Its other charges were started only there, and on another site its levels may differ.", "Only the nearest neighbours are listed, so longer bonds may be left out."], "caution": "Some of these results are doubtful; see the notes after them.", "values": {"host_band_gap_eV": 1.12, "stable_charges": [0, -1], "transition_levels": [{"charges": "0/-1", "above_valence_band_eV": 0.03, "below_conduction_band_eV": 1.09, "kind": "shallow acceptor"}], "formation_energy_with_fermi_level_at_valence_band_top_eV": {"0": 2.56, "-1": 2.6}, "formation_energy_with_fermi_level_in_mid_gap_eV": 2.04, "growth_for_these_energies": {"favours_the_defect": "most", "chemical_potentials_from_elements_at_0_K_eV": {"C": 0.0, "As": -0.72}, "in_equilibrium_with": ["the phases into which the crystal would decompose, in its place", "elemental C", "elemental In", "solid InAs from the Materials Project"]}}, "structure": {"cell": {"a": 4.196, "c": 17.837}, "sites": [["In", "4e", 0, 0, 0.3374], ["Al", "2a", 0, 0, 0], ["As", "2c", 0, 0.5, 0.25], ["As", "4f", 0, 0.5, 0.5742]], "relaxed_in": "r²SCAN+rVV10", "starting_structure": "a calculated one, made by putting other elements into a structure from the Materials Project or the Crystallography Open Database and relaxing it with the learned potential PET-OMat"}, "ground_state": {"method": "r²SCAN+rVV10", "program": "our DFT code", "energy_above_hull_meV_per_atom": 13, "magnetic_order": "none"}, "notes_on_the_results": {"notes": ["Aligned by the mean electrostatic potential, HSE06's valence-band top lies 0.17 eV below r²SCAN+rVV10's, and its conduction-band bottom 0.12 eV above r²SCAN+rVV10's, whose gap is 0.83 eV with the supercell's settings. Unless it is said below, a deep level stays put while those edges move, so its depth changes by that edge's shift.", "The level (0/−1) is shallow: no deeper state of its hole was found by a search that began in PBEsol, and a hydrogen-like model with a calculated band mass of 0.4 free-electron masses binds it by roughly 0.032 eV.", "At a charge of −1, it has 2 Al at 2.02 Å and 2 In at 2.27 Å, where As had 2 Al at 2.48 Å and 2 In at 2.62 Å.", "These energies put the crystal 13 meV per atom above its competing phases of other formulas, which is within the functional's error, so it is taken as level with them, which narrows the chemical potentials' range or fixes them.", "With the Fermi level at the valence-band top, the formation energy is 4.22 eV at a charge of +1. By these runs that charge is never stable, and in a larger cell the defect may not keep it.", "The remaining notes are on the crystal's structure and ground state.", "At its size, the gap in r²SCAN+rVV10 is typically 20 to 40% too narrow, by our tests, and can be under half the real one."]}, "run_times": {"this_property": ["Our DFT code, r²SCAN single point, 2 runs (6 atoms): 9 s (243 k-points) and 10 s (64 k-points) on 4 vCPUs (AMD EPYC).", "Our DFT code, r²SCAN single point with band energies, 2 runs (6 atoms, 144 k-points): 7 s (bands at 3 k-points) and 16 s (bands at 87 k-points) on 4 vCPUs (AMD EPYC).", "Our DFT code, HSE06 single point (6 atoms, 147 k-points): 22 s on 16 vCPUs (AMD EPYC 9R45).", "Our DFT code, r²SCAN single point with band energies (6 atoms, 147 k-points, bands at 4 k-points): 6 s on 4 vCPUs (AMD EPYC 9R45).", "Our DFT code, r²SCAN DFPT Γ-point phonons, permittivity and Born charges with their ground state (6 atoms, 144 k-points, 576-point k-mesh for the density and further k-points of its own for the field's response): 3.1 min on 4 vCPUs (Intel Xeon 6975P-C).", "pydefect, finite-size charge corrections, 10 runs: 2 to 3 s each on 4 vCPUs (AMD EPYC), summing to 28 s.", "Its runs, timed or not, include those on the perfect crystal, and any on an element, but not those behind its hull of competing phases."]}}